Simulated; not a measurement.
{"formula": "MgO", "space_group": "Fm-3m", "property": "a dopant's or impurity's charge states, levels and formation energy", "of": {"defect": "As on Mg's site"}, "series": ["Guests on Mg's site in MgO (Fm-3m)", "As on Mg's site in different crystals"], "results": {"r²SCAN": {"method": {"name": "r²SCAN supercell at one k-point, searched from several starting structures in PBEsol, corrected for its size, and set against HSE06's band edges, with the energies of the states that are stable or nearly so from a larger supercell of 160 atoms", "program": "VASP 6.6.1 for the supercells and the alignment of the band edges, and our DFT code for the host's permittivities, gap in HSE06 and competing phases, with our own scripts for the search, the relaxations and the size correction", "known_error": "As it's run here, against 16 measured levels of s and p elements on a site (12 in Si or Ge), this method was 0.09 eV off on average, or 7% of the gap (34% at worst), where guessing mid-gap is 31% off. That passed our mark. It gave no value for 2 more. The tests of the method as it's run here weren't blind: the calculation, and our rules for which values count, were refined after results on those cases had been seen, though nothing was fitted to them. Formation energies were checked only for 8 interstitial 3d metals in Si, and were 0.43 eV (16%) from measured ones on average, and mostly too low.", "formation_energies": "They are VASP's, all lowered by 0.03 eV, which is our DFT code's difference from it on single points at a charge of +1, each with its own elements. That is because VASP's PAW files here are lighter. At a charge of +3 the shifted energy still lies about 0.12 eV above our DFT code's."}, "values": {"host_band_gap_in_HSE06_eV": 6.54, "stable_charges": [3, 1, 0, -1, -2, -3], "transition_levels": [{"charges": "+3/+1", "above_valence_band_eV": 2.44, "below_conduction_band_eV": 4.1}, {"charges": "+1/0", "above_valence_band_eV": 5.37, "below_conduction_band_eV": 1.16}, {"charges": "0/-1", "above_valence_band_eV": 5.76, "below_conduction_band_eV": 0.78}, {"charges": "-1/-2", "above_valence_band_eV": 5.89, "below_conduction_band_eV": 0.64}, {"charges": "-2/-3", "above_valence_band_eV": 6.24, "below_conduction_band_eV": 0.3}], "formation_energy_with_fermi_level_at_valence_band_top_eV": {"+3": -5.39, "+2": -2.6, "+1": -0.51, "0": 4.86, "-1": 10.62, "-2": 16.52, "-3": 22.76}, "formation_energy_with_fermi_level_in_mid_gap_eV": 2.76, "growth_for_these_energies": {"favours_the_defect": "most", "chemical_potentials_from_elements_at_0_K_eV": {"As": 0.0, "Mg": -3.64}, "in_equilibrium_with": ["elemental As", "solid Mg₂As₂O₅ (structure by analogy)"]}, "unpaired_electrons": {"+3": 0, "+1": 0, "0": 1, "-1": 0, "-2": 1, "-3": 0}}, "bader_charges": {"method": "Bader's partition of r²SCAN's density in our DFT code, on VASP's structures and spins, in units of e. They are usually much smaller than formal charges.", "by_the_cell's_charge": {"+3": {"guest": 2.83, "atom_that_it_replaces": 1.74, "nearest_neighbours": [{"element": "O", "count": 6, "in_the_perfect_crystal": -1.74}]}, "+1": {"guest": 1.61, "atom_that_it_replaces": 1.74, "nearest_neighbours": [{"element": "O", "count": 6, "mean_charge": -1.59, "in_the_perfect_crystal": -1.74}]}, "0": {"guest": 1.0, "atom_that_it_replaces": 1.74, "nearest_neighbours": [{"element": "O", "count": 6, "mean_charge": -1.62, "in_the_perfect_crystal": -1.74}]}, "−1": {"guest": 0.34, "atom_that_it_replaces": 1.74, "nearest_neighbours": [{"element": "O", "count": 3, "mean_charge": -1.58, "in_the_perfect_crystal": -1.74}]}, "−2": {"guest": -0.27, "atom_that_it_replaces": 1.74, "nearest_neighbours": [{"element": "Mg", "count": 1, "mean_charge": 1.7, "in_the_perfect_crystal": 1.74}, {"element": "O", "count": 3, "mean_charge": -1.63, "in_the_perfect_crystal": -1.74}]}, "−3": {"guest": -0.91, "atom_that_it_replaces": 1.74, "nearest_neighbours": [{"element": "O", "count": 1, "mean_charge": -1.55, "in_the_perfect_crystal": -1.74}]}}}, "second_code": {"method": "Our DFT code repeated the stable states in r²SCAN as single points on VASP's structures and spins, with its own PAW files and its own energies of the elements. It then searched each for a lower electronic state, with the spin free and the atoms held. The structures, the band edges, any change in a larger supercell and any hydrogen-like estimate are taken from the first calculation, so those aren't checked.", "levels_above_valence_band": {"(+3/+1)": {"VASP_eV": 2.44, "dft_eV": 2.5, "difference_as_percent_of_the_gap": 0.9}, "(+1/0)": {"VASP_eV": 5.37, "dft_eV": 5.38, "difference_as_percent_of_the_gap": 0.1}, "(0/−1)": {"VASP_eV": 5.76, "dft_eV": 5.77, "difference_as_percent_of_the_gap": 0.2}, "(−1/−2)": {"VASP_eV": 5.89, "dft_eV": 5.9, "difference_as_percent_of_the_gap": 0.0}, "(−2/−3)": {"VASP_eV": 6.24, "dft_eV": 6.22, "difference_as_percent_of_the_gap": -0.3}}, "formation_energy_from_the_elements_in_mid_gap": {"VASP_eV": 6.42, "dft_eV": 6.4, "difference_as_percent": -0.4}, "search_by_charge": {"+3": "It found no state more than 0.05 eV lower.", "+1": "It found no state more than 0.05 eV lower.", "0": "It found no state more than 0.05 eV lower.", "−1": "It found no state more than 0.05 eV lower.", "−2": "It found no state more than 0.05 eV lower.", "−3": "It found no state more than 0.05 eV lower."}}, "g0w0": {"method": "Our DFT code ran G₀W₀ from r²SCAN, without spin–orbit coupling, on the host's own cell, with a k-mesh of 5×5×5, and on the defect's closed shells, with the supercell's 78 sites and one k-point. A closed shell's quasiparticle gives the level with the atoms held, and our own code corrects that for the cell's size, taking its charge as a point. VASP's energy of the relaxation that follows is added where an electron leaves, and subtracted where one arrives. A level that takes several electrons at once is the mean of its steps. These levels weren't converged in the cell's size or checked against measurements, and a d or f level can depend strongly on the functional from which G₀W₀ starts.", "host's_gap_eV": 8.15, "levels": {"(+3/+1)": {"r²SCAN's_level_as_percent_of_HSE06's_gap": 37, "G₀W₀'s_level_above_its_valence_band_eV": 3.17, "as_percent_of_its_gap": 39, "steps": [{"from_charge": 3, "to_charge": 2, "G₀W₀'s_level_with_the_atoms_held_eV": 5.51, "r²SCAN's_relaxation_energy_eV": 2.05, "change_in_a_larger_supercell_eV": 0.17}, {"from_charge": 1, "to_charge": 2, "G₀W₀'s_level_with_the_atoms_held_eV": 1.39, "r²SCAN's_relaxation_energy_eV": 1.25, "change_in_a_larger_supercell_eV": 0.08}]}, "(+1/0)": {"r²SCAN's_level_as_percent_of_HSE06's_gap": 82, "G₀W₀'s_level_above_its_valence_band_eV": 6.27, "as_percent_of_its_gap": 77, "steps": [{"from_charge": 1, "to_charge": 0, "G₀W₀'s_level_with_the_atoms_held_eV": 8.0, "r²SCAN's_relaxation_energy_eV": 1.74}]}, "(0/−1)": {"r²SCAN's_level_as_percent_of_HSE06's_gap": 88, "G₀W₀'s_level_above_its_valence_band_eV": 6.45, "as_percent_of_its_gap": 79, "steps": [{"from_charge": -1, "to_charge": 0, "G₀W₀'s_level_with_the_atoms_held_eV": 4.59, "r²SCAN's_relaxation_energy_eV": 1.86}]}, "(−1/−2)": {"r²SCAN's_level_as_percent_of_HSE06's_gap": 90, "G₀W₀'s_level_above_its_valence_band_eV": 6.74, "as_percent_of_its_gap": 83, "steps": [{"from_charge": -1, "to_charge": -2, "G₀W₀'s_level_with_the_atoms_held_eV": 8.68, "r²SCAN's_relaxation_energy_eV": 1.88, "change_in_a_larger_supercell_eV": -0.06}]}, "(−2/−3)": {"r²SCAN's_level_as_percent_of_HSE06's_gap": 95, "G₀W₀'s_level_above_its_valence_band_eV": 6.95, "as_percent_of_its_gap": 85, "steps": [{"from_charge": -3, "to_charge": -2, "G₀W₀'s_level_with_the_atoms_held_eV": 5.64, "r²SCAN's_relaxation_energy_eV": 1.44, "change_in_a_larger_supercell_eV": -0.14}]}}}}, "HSE06": {"method": {"name": "HSE06 supercell at one k-point, with the atoms relaxed from where r²SCAN left them after a search in PBEsol, and corrected for its size, with r²SCAN's changes of energy in a larger supercell of 160 atoms", "program": "Our DFT code, after the semilocal runs in VASP 6.6.1, with our own scripts for the search, the relaxations and the size correction", "known_error": "As it's run here, against 18 measured levels of s and p elements on a site (13 in Si or Ge), this method was 0.08 eV off on average, or 9% of the gap (36% at worst), and mostly too high, where guessing mid-gap is 32% off. That passed our mark. The tests of the method as it's run here weren't blind: the calculation, and our rules for which values count, were refined after results on those cases had been seen, though nothing was fitted to them."}, "values": {"host_band_gap_eV": 6.54, "stable_charges": [3, 1, 0, -1, -2, -3], "transition_levels": [{"charges": "+3/+1", "above_valence_band_eV": 2.56, "below_conduction_band_eV": 3.98}, {"charges": "+1/0", "above_valence_band_eV": 5.33, "below_conduction_band_eV": 1.21}, {"charges": "0/-1", "above_valence_band_eV": 5.68, "below_conduction_band_eV": 0.86}, {"charges": "-1/-2", "above_valence_band_eV": 5.81, "below_conduction_band_eV": 0.72}, {"charges": "-2/-3", "above_valence_band_eV": 6.03, "below_conduction_band_eV": 0.51}]}}, "DD-RSH-CAM": {"method": {"name": "DD-RSH-CAM supercell at one k-point, with the atoms relaxed from where r²SCAN left them after a search in PBEsol, and corrected for its size, with r²SCAN's changes of energy in a larger supercell of 160 atoms", "program": "Our DFT code, after the semilocal runs in VASP 6.6.1, with our own scripts for the search, the relaxations and the size correction", "known_error": "As it's run here, against 16 measured levels of s and p elements on a site (13 in Si or Ge), this method was 0.10 eV off on average, or 10% of the gap (42% at worst), and mostly too high, where guessing mid-gap is 31% off. That passed our mark. It gave no value for 2 more. The tests of the method as it's run here weren't blind: the calculation, and our rules for which values count, were refined after results on those cases had been seen, though nothing was fitted to them."}, "values": {"host_band_gap_eV": 8.53, "stable_charges": [3, 1, 0, -1, -2, -3], "transition_levels": [{"charges": "+3/+1", "above_valence_band_eV": 4.31, "below_conduction_band_eV": 4.21}, {"charges": "+1/0", "above_valence_band_eV": 6.57, "below_conduction_band_eV": 1.95}, {"charges": "0/-1", "above_valence_band_eV": 6.9, "below_conduction_band_eV": 1.63}, {"charges": "-1/-2", "above_valence_band_eV": 6.99, "below_conduction_band_eV": 1.53}, {"charges": "-2/-3", "above_valence_band_eV": 7.14, "below_conduction_band_eV": 1.39}], "capture_of_a_carrier": {"charge_before": 0, "captures": "hole", "zero_phonon_line_eV": 6.57, "relaxation_energy_eV": 1.98, "mean_phonon_energy_meV": 67, "huang_rhys_factor": 29.7, "classical_barrier_to_nonradiative_capture_eV": 2.66, "emission_peak_if_radiative_eV": 4.59, "emission_width_at_300_K_eV": 0.92}}}}, "formation_energy_from_the_elements_in_mid_gap": {"about": "The guest comes from its element at 0 K, and any atom that it replaces returns to its own, so no compound limits their chemical potentials. The Fermi level is in the middle of HSE06's gap, and each method has its own lowest charge there. The elements have r²SCAN's structures and magnetic orders in each method, but for weak moments and moves worth under 0.05 eV, and any change that r²SCAN found in a larger supercell is added in each. Unless it's noted otherwise, the r²SCAN and rev-vdW-DF2 values are VASP's, shifted by our DFT code's difference from it on single points in r²SCAN. The HSE06 value comes from the same code and supercells as its levels, with no dispersion forces. The rev-vdW-DF2 value comes from single points in VASP on r²SCAN's structures and spins, at each charge within 0.5 eV of the lowest in r²SCAN. HSE06's and rev-vdW-DF2's formation energies haven't been checked against measurements.", "r²SCAN": {"program": "VASP, shifted towards our DFT code", "charge": 1, "energy_eV": 6.4}, "HSE06": {"program": "our DFT code", "charge": 1, "energy_eV": 6.28, "by_charge_with_fermi_level_at_valence_band_top_eV": {"+3": -2.11, "+1": 3.02, "0": 8.35, "−1": 14.02, "−2": 19.84, "−3": 25.86}}, "rev-vdW-DF2": {"program": "VASP, shifted towards our DFT code", "charge": 1, "energy_eV": 5.69}, "agreement": {"on_the_sign": "they agree", "spread_eV": 0.71, "spread_as_percent_of_the_mean_size": 12}}, "explaining_quantities": {"about": "These are for the first supercell, and the charges that came out stable, except those whose energy is only an estimate. Each functional relaxes from the last one's structure, and stops once it's predicted to gain under 8 meV more (16 in r²SCAN, after its first step), so distances may be a few hundredths of an Å off its own minimum, or still the last one's. One k-point can split bonds that should be equal, by as much as 6% for a soft centre in a narrow gap, and so a splitting of that size doesn't show a real distortion. A guest's move off its site may be false too. Orbitals are Kohn–Sham ones at the supercell's one k-point, which misses the band edges, and count from that functional's own valence-band top with no correction for the cell's charge, so they aren't transition levels. The nearest atoms needn't all be bonded.", "host_band_edges_on_r²SCAN's_structure_with_the_mean_potentials_aligned": {"r²SCAN": {"valence_band_top_eV": 0.0, "conduction_band_bottom_eV": 5.66}, "HSE06": {"valence_band_top_eV": -0.84, "conduction_band_bottom_eV": 5.7}}, "host_static_permittivity_in_r²SCAN_principal_values": [9.8, 9.8, 9.8], "r²SCAN": {"moments_and_shares": "within VASP's atomic spheres", "nearest_atoms_of_the_replaced_atom_Å": {"O": [2.1, 2.1, 2.1, 2.1, 2.1, 2.1]}, "by_charge": {"+3": {"nearest_atoms_Å": {"O": [1.86, 1.86, 1.86, 1.87, 1.87, 1.87]}, "guest_off_its_site_Å": 0.01, "largest_move_of_a_host_atom_Å": 0.24, "the_cell's_moment_μB": 0, "highest_filled_orbital": {"eV": -0.34, "percent_on_the_guest": 0}, "lowest_empty_orbital": {"eV": 3.94, "percent_on_the_guest": 36}}, "+1": {"no_atom_moved_in_this_functional": true, "nearest_atoms_Å": {"O": [2.13, 2.13, 2.13, 2.14, 2.14, 2.15]}, "guest_off_its_site_Å": 0.01, "largest_move_of_a_host_atom_Å": 0.05, "the_cell's_moment_μB": 0, "highest_filled_orbital": {"eV": 1.3, "percent_on_the_guest": 26}, "lowest_empty_orbital": {"eV": 5.86, "percent_on_the_guest": 43}}, "0": {"no_atom_moved_in_this_functional": true, "nearest_atoms_Å": {"O": [2.15, 2.16, 2.17, 2.17, 2.41, 2.41]}, "guest_off_its_site_Å": 0.01, "largest_move_of_a_host_atom_Å": 0.31, "the_cell's_moment_μB": 1, "moment_on_the_guest_μB": 0.4, "highest_filled_orbital": {"eV": 4.1, "percent_on_the_guest": 50}, "lowest_empty_orbital": {"eV": 5.47, "percent_on_the_guest": 50}}, "-1": {"nearest_atoms_Å": {"O": [2.08, 2.09, 2.1], "Mg": [2.56, 2.57, 2.57]}, "guest_off_its_site_Å": 0.62, "largest_move_of_a_host_atom_Å": 0.31, "the_cell's_moment_μB": 0, "highest_filled_orbital": {"eV": 3.83, "percent_on_the_guest": 47}, "lowest_empty_orbital": {"eV": 5.73, "percent_on_the_guest": 45}}, "-2": {"nearest_atoms_Å": {"O": [2.05, 2.12, 2.46, 2.61], "Mg": [2.43, 2.57]}, "guest_off_its_site_Å": 0.73, "largest_move_of_a_host_atom_Å": 0.48, "the_cell's_moment_μB": 1, "moment_on_the_guest_μB": 0.34, "highest_filled_orbital": {"eV": 4.11, "percent_on_the_guest": 48}, "lowest_empty_orbital": {"eV": 5.26, "percent_on_the_guest": 47}}, "-3": {"nearest_atoms_Å": {"O": [1.92, 2.54], "Mg": [2.37, 2.4, 2.56, 2.59]}, "guest_off_its_site_Å": 1.03, "largest_move_of_a_host_atom_Å": 0.95, "the_cell's_moment_μB": 0, "highest_filled_orbital": {"eV": 4.06, "percent_on_the_guest": 45}, "lowest_empty_orbital": {"eV": 6.6, "percent_on_the_guest": 8}}}}, "HSE06": {"moments_and_shares": "Hirshfeld's and Voronoi's, in our DFT code", "nearest_atoms_of_the_replaced_atom_Å": {"O": [2.1, 2.1, 2.1, 2.1, 2.1, 2.1]}, "by_charge": {"+3": {"nearest_atoms_Å": {"O": [1.85, 1.85, 1.85, 1.86, 1.85, 1.85]}, "guest_off_its_site_Å": 0.0, "largest_move_of_a_host_atom_Å": 0.25, "the_cell's_moment_μB": 0, "highest_filled_orbital": {"eV": -0.36, "percent_on_the_guest": 0}, "lowest_empty_orbital": {"eV": 5.36, "percent_on_the_guest": 25}}, "+1": {"nearest_atoms_Å": {"O": [2.11, 2.12, 2.12, 2.13, 2.13, 2.13]}, "guest_off_its_site_Å": 0.01, "largest_move_of_a_host_atom_Å": 0.05, "the_cell's_moment_μB": 0, "highest_filled_orbital": {"eV": 1.75, "percent_on_the_guest": 23}, "lowest_empty_orbital": {"eV": 7.03, "percent_on_the_guest": 22}}, "0": {"nearest_atoms_Å": {"O": [2.14, 2.14, 2.15, 2.15, 2.42, 2.42]}, "guest_off_its_site_Å": 0.01, "largest_move_of_a_host_atom_Å": 0.32, "the_cell's_moment_μB": 1, "moment_on_the_guest_μB": 0.5, "highest_filled_orbital": {"eV": 4.34, "percent_on_the_guest": 47}, "lowest_empty_orbital": {"eV": 6.47, "percent_on_the_guest": 45}}, "-1": {"nearest_atoms_Å": {"O": [2.07, 2.07, 2.08], "Mg": [2.56, 2.56, 2.56]}, "guest_off_its_site_Å": 0.63, "largest_move_of_a_host_atom_Å": 0.3, "the_cell's_moment_μB": 0, "highest_filled_orbital": {"eV": 4.15, "percent_on_the_guest": 44}, "lowest_empty_orbital": {"eV": 6.96, "percent_on_the_guest": 35}}, "-2": {"nearest_atoms_Å": {"O": [2.03, 2.11, 2.46, 2.62], "Mg": [2.42, 2.57]}, "guest_off_its_site_Å": 0.75, "largest_move_of_a_host_atom_Å": 0.48, "the_cell's_moment_μB": 1, "moment_on_the_guest_μB": 0.48, "highest_filled_orbital": {"eV": 4.36, "percent_on_the_guest": 45}, "lowest_empty_orbital": {"eV": 6.25, "percent_on_the_guest": 42}}, "-3": {"nearest_atoms_Å": {"O": [1.9, 2.55], "Mg": [2.37, 2.39, 2.56, 2.58]}, "guest_off_its_site_Å": 1.05, "largest_move_of_a_host_atom_Å": 0.96, "the_cell's_moment_μB": 0, "highest_filled_orbital": {"eV": 4.29, "percent_on_the_guest": 42}, "lowest_empty_orbital": {"eV": 7.53, "percent_on_the_guest": 4}}}}, "DD-RSH-CAM": {"moments_and_shares": "Hirshfeld's and Voronoi's, in our DFT code", "nearest_atoms_of_the_replaced_atom_Å": {"O": [2.1, 2.1, 2.1, 2.1, 2.1, 2.1]}, "by_charge": {"+3": {"nearest_atoms_Å": {"O": [1.83, 1.84, 1.84, 1.84, 1.84, 1.84]}, "guest_off_its_site_Å": 0.0, "largest_move_of_a_host_atom_Å": 0.27, "the_cell's_moment_μB": 0, "highest_filled_orbital": {"eV": -0.37, "percent_on_the_guest": 0}, "lowest_empty_orbital": {"eV": 7.98, "percent_on_the_guest": 20}}, "+1": {"nearest_atoms_Å": {"O": [2.11, 2.12, 2.12, 2.13, 2.13, 2.14]}, "guest_off_its_site_Å": 0.01, "largest_move_of_a_host_atom_Å": 0.05, "the_cell's_moment_μB": 0, "highest_filled_orbital": {"eV": 2.23, "percent_on_the_guest": 25}, "lowest_empty_orbital": {"eV": 9.11, "percent_on_the_guest": 20}}, "0": {"nearest_atoms_Å": {"O": [2.14, 2.14, 2.15, 2.16, 2.44, 2.44]}, "guest_off_its_site_Å": 0.01, "largest_move_of_a_host_atom_Å": 0.34, "the_cell's_moment_μB": 1, "moment_on_the_guest_μB": 0.53, "highest_filled_orbital": {"eV": 4.53, "percent_on_the_guest": 49}, "lowest_empty_orbital": {"eV": 8.49, "percent_on_the_guest": 46}}, "-1": {"nearest_atoms_Å": {"O": [2.06, 2.06, 2.08], "Mg": [2.56, 2.57, 2.57]}, "guest_off_its_site_Å": 0.66, "largest_move_of_a_host_atom_Å": 0.31, "the_cell's_moment_μB": 0, "highest_filled_orbital": {"eV": 4.46, "percent_on_the_guest": 46}, "lowest_empty_orbital": {"eV": 9.01, "percent_on_the_guest": 34}}, "-2": {"nearest_atoms_Å": {"O": [2.0, 2.12, 2.48, 2.64], "Mg": [2.41, 2.56]}, "guest_off_its_site_Å": 0.8, "largest_move_of_a_host_atom_Å": 0.49, "the_cell's_moment_μB": 1, "moment_on_the_guest_μB": 0.49, "highest_filled_orbital": {"eV": 4.75, "percent_on_the_guest": 47}, "lowest_empty_orbital": {"eV": 8.28, "percent_on_the_guest": 43}}, "-3": {"nearest_atoms_Å": {"O": [1.88, 2.58], "Mg": [2.37, 2.39, 2.56, 2.57]}, "guest_off_its_site_Å": 1.11, "largest_move_of_a_host_atom_Å": 0.99, "the_cell's_moment_μB": 0, "highest_filled_orbital": {"eV": 4.65, "percent_on_the_guest": 44}, "lowest_empty_orbital": {"eV": 9.57, "percent_on_the_guest": 4}}}}}, "structure": {"host": {"relaxed_in": "r²SCAN", "relaxed_by": "our DFT code", "cell": {"a": 4.204}, "sites": [["Mg", "4a", 0, 0, 0], ["O", "4b", 0.5, 0.5, 0.5]], "starting_structure": "a measured one from the Crystallography Open Database"}, "defect_in_r²SCAN": {"supercell_vectors_Å": [[-6.306, 4.204, 6.306], [-6.306, -6.306, 4.204], [6.306, 4.204, 6.306]], "the_16_nearest_atoms_from_the_guest_by_charge_Å": {"+3": [["O", 0.0, 0.0, 1.86], ["O", 0.0, 1.86, -0.01], ["O", 0.0, -1.86, -0.01], ["O", -1.87, 0.0, -0.01], ["O", 1.87, 0.0, -0.01], ["O", 0.0, 0.0, -1.87], ["Mg", 0.0, -2.14, 2.13], ["Mg", 0.0, 2.14, 2.13], ["Mg", 2.14, 0.0, 2.13], ["Mg", -2.15, 0.0, 2.13], ["Mg", 2.15, 2.15, -0.01], ["Mg", 2.15, -2.15, -0.01], ["Mg", 0.0, 2.15, -2.15], ["Mg", -2.15, 2.15, -0.01], ["Mg", -2.15, -2.15, -0.01], ["Mg", 0.0, -2.14, -2.16]], "+1": [["O", 0.0, 0.0, 2.13], ["O", 0.0, 2.13, -0.01], ["O", -2.13, 0.0, 0.0], ["O", 2.14, 0.0, 0.0], ["O", 0.0, -2.14, 0.0], ["O", 0.0, 0.0, -2.15], ["Mg", 0.0, 2.13, 2.13], ["Mg", -2.13, 0.0, 2.13], ["Mg", 0.0, -2.14, 2.13], ["Mg", -2.13, 2.13, -0.01], ["Mg", 0.0, 2.13, -2.14], ["Mg", 2.14, 0.0, 2.13], ["Mg", 2.14, 2.13, -0.01], ["Mg", -2.13, -2.14, 0.0], ["Mg", -2.13, 0.0, -2.14], ["Mg", 0.0, -2.14, -2.13]], "0": [["O", 0.0, 0.0, 2.15], ["O", 0.0, 2.16, -0.01], ["O", 0.0, -2.17, 0.0], ["O", 0.0, 0.0, -2.17], ["O", 2.41, -0.01, -0.01], ["O", -2.41, 0.0, -0.01], ["Mg", 0.0, 2.11, 2.11], ["Mg", -2.15, 0.0, 2.07], ["Mg", 2.15, 2.08, -0.01], ["Mg", 2.15, 0.0, 2.07], ["Mg", 0.0, -2.12, 2.11], ["Mg", 0.0, 2.11, -2.12], ["Mg", -2.15, 2.08, -0.01], ["Mg", 2.15, -2.08, 0.0], ["Mg", -2.15, -2.08, -0.01], ["Mg", 2.15, 0.0, -2.09]], "-1": [["O", -0.51, -0.5, 1.96], ["O", -0.52, 1.96, -0.51], ["O", 1.97, -0.51, -0.51], ["Mg", -0.31, 1.8, 1.8], ["Mg", 1.81, 1.79, -0.31], ["Mg", 1.81, -0.31, 1.8], ["O", -0.34, -0.34, -2.66], ["O", -0.34, -2.67, -0.33], ["O", -2.67, -0.34, -0.33], ["Mg", -0.38, 1.72, -2.51], ["Mg", -0.38, -2.51, 1.73], ["Mg", 1.73, -2.51, -0.37], ["Mg", 1.73, -0.38, -2.51], ["Mg", -2.51, -0.37, 1.73], ["Mg", -2.51, 1.73, -0.38], ["O", 1.84, 1.82, 1.84]], "-2": [["O", 0.82, -0.18, 1.86], ["O", -1.94, -0.12, -0.85], ["Mg", -1.78, -0.03, 1.65], ["O", 0.54, 2.31, -0.65], ["Mg", 0.44, 2.01, 1.53], ["O", 0.5, -2.5, -0.57], ["Mg", -1.61, 2.0, -0.53], ["Mg", 0.49, -2.19, 1.52], ["Mg", -1.59, -2.16, -0.55], ["O", 2.79, -0.08, -0.55], ["O", 0.47, -0.08, -2.85], ["Mg", 2.7, -0.09, 1.52], ["O", -1.66, -2.19, 1.57], ["Mg", -1.6, -0.09, -2.74], ["O", -1.73, 2.11, 1.63], ["Mg", 2.54, 1.98, -0.56]], "-3": [["O", 0.63, -0.71, -1.67], ["Mg", 0.07, 2.1, -1.09], ["Mg", -2.14, -0.12, -1.07], ["O", 0.04, 2.25, 1.17], ["Mg", 2.34, -0.16, -1.03], ["Mg", 0.11, -2.39, -0.99], ["O", -2.31, -0.09, 1.17], ["O", 2.55, -0.19, 1.09], ["O", 0.15, -2.57, 1.09], ["Mg", 2.06, 1.81, 0.97], ["Mg", -1.98, 1.92, 1.01], ["Mg", -1.86, -2.09, 0.99], ["O", -2.12, 2.07, -1.12], ["O", 2.28, 2.0, -1.12], ["Mg", 2.16, -2.19, 1.01], ["O", 0.1, -0.14, 3.25]]}}}, "notes": {"on all the methods": ["Charges from +3 to −3 were calculated, in a supercell of 78 atoms whose images lie 9.9 Å apart. There, at one mean-value k-point, away from Γ, VASP relaxed 96 defect structures with PBEsol, and then, with r²SCAN, the best at each charge that the defect held. A relaxation stops, often at its first step in the second functional, once it is predicted to gain under 4 meV more in the first or 8 meV in the second (16 after its first step), and that gain is counted. One that runs out of steps may have up to 50 meV left. The size correction (after Kumagai and Oba) uses a static permittivity of 9.8. Of the structures in PBEsol, 60 began from random distortions, at charges of +3, +2, +1, 0, −1, −2 and −3. Where PBEsol left other forms near the best there, the lowest few were relaxed in r²SCAN too. Last, ten in PBEsol began from the best structure of a nearby charge. That stage found no clearly lower state that is counted. Since the first supercell's size can decide between close structures, one more of them, at a charge of −3, was relaxed in r²SCAN in a larger one too. So was one that came of relaxing a winner's structure at a nearby charge in the first supercell, at a charge of −2. For the charge −3 such a structure lies 0.15 eV (2% of HSE06's gap) below the earlier choice there, and 0.06 eV below it in the first supercell. It takes that one's place in both cells. A structure that was replaced didn't go on to the hybrids, in which it could be the lower.", "Only the nearest neighbours are listed, so longer bonds may be left out.", "Every value leaves out spin–orbit coupling, which in r²SCAN hardly changes the host's gap.", "The host was relaxed with its symmetry kept. On a coarser k-mesh that both codes took, VASP's gap with the supercell's PAW files differs from our DFT code's in HSE06 by −0.033 eV (−0.5%), and in DD-RSH-CAM by −0.105 eV (−1.2%). The conduction-band bottom is set by our DFT code's gap, so depths below it from VASP's cells would change by as much against VASP's own.", "DD-RSH-CAM's share of exact exchange comes from the electronic permittivity in r²SCAN, and wasn't made self-consistent. Fitted to the screening in the random-phase approximation on r²SCAN's bands, its inverse range is 1.47 Å⁻¹.", "The search can still miss a lower structure. In 91 settled defects of a random sample, twelve further random starting structures at each charge that they held lowered the least energy at some Fermi level by over 0.1 eV in 11, in r²SCAN's first supercell. The median of those falls was 0.4 eV (17% of the gap), and the largest 1.9 eV. Counting unstable charges too, 27 of 424 states fell by over 0.1 eV. This record's values include no such further random structures.", "To scale any error here, 0.1 eV is 1.5% of this crystal's gap in HSE06. The tests and other runs of ours that the methods' notes cite mostly used earlier builds of the programs."], "on r²SCAN": ["Aligned by the mean electrostatic potential, HSE06's valence-band top lies 0.84 eV below r²SCAN's, and its conduction-band bottom 0.04 eV above r²SCAN's, whose gap is 5.66 eV with the supercell's settings. Unless it is said below, a deep level stays put while those edges move, so its depth changes by that edge's shift.", "With r²SCAN, VASP also relaxed the states that are stable or nearly so in a larger supercell, of 160 atoms whose images lie 12.6 Å apart, and corrected them likewise. That changed their energies by −0.27 eV at +3, −0.10 eV at +2, −0.02 eV at +1, −0.01 eV at 0, −0.02 eV at −1, −0.08 eV at −2 and −0.21 eV at −3. The results include those changes, while the structures and the relaxation that follows a capture are the first cell's. Any other charge takes the change of the nearest one that was repeated, or of that one's earlier structure where the larger cell chose another. Counting from the valence-band top, and with the structures that the larger cell chose, the first cell alone gave (+3/+1) at 2.31 eV; (+1/0) at 5.37 eV; (0/−1) at 5.76 eV; (−1/−2) at 5.96 eV; (−2/−3) at 6.37 eV. A still larger cell might move (+3/+1) and (−2/−3) by up to as much again, either way.", "The level (+3/+1) takes more than one electron at once (negative U), and there the charge +2 lies 0.35 eV higher.", "At a charge of +3, it has 6 O at 1.86 Å, where Mg had 6 O at 2.10 Å. At a charge of +1, it has 6 O at 2.14 Å, where Mg had 6 O at 2.10 Å. At a charge of 0, with one unpaired electron and 53% of the atoms' spin on one As, it has 6 O at 2.15 to 2.41 Å, where Mg had 6 O at 2.10 Å. At a charge of −1, it has 3 O at 2.09 Å, where Mg had 6 O at 2.10 Å (of which 3 O are now 2.71 Å away), and lies 0.6 Å off the site.", "Of that relaxation, 0.48 eV is the correction for the cell's size, mostly for the ions' polarisation beyond it. The motion and its forces are only those within the cell. By the forces that set off that motion, the phonons' mean energy is 73 meV, and so the Huang–Rhys factor is 28. That makes the band 0.91 eV wide at half its height in the cold, and 0.97 eV at 300 K. The two states' parabolas cross 0.35 eV up, which is the classical barrier to capture without light. Any error in HSE06's gap passes into these energies. That isn't among the levels above, since the state at a charge of +2 misses being stable by 0.35 eV where it comes nearest. In that state, with one unpaired electron and 48% of the atoms' spin on one As and two O, it has 6 O at 2.03 Å, where Mg had 6 O at 2.10 Å. Stiff modes rule the phonons' mean energy, so the Huang–Rhys factor is a lower bound. In our tests of an earlier version of this method in GaN, emission peaks were 0.15 to 0.9 eV too low, or 4 to 26% of its gap.", "O₂ is taken as no richer than at 1000 K and 1 bar, and all else is at 0 K. With the Fermi level less than 1.80 eV above the valence-band top its energy is below zero, so it would form until it had pushed the Fermi level back.", "The size correction reaches 2.4 eV in the first supercell, so the energy at a charge of +3 and −3 is less sure. The charge −1 is stable by only 0.07 eV, which is within this method's error, so it may not be stable at all. Its structure at a charge of −3 isn't described here, and may differ by bonds that are broken or made. HSE06 often makes so wide a gap too narrow, by a few tenths of an eV or, in the widest, by over 2 eV, so levels may lie further from one edge or both than is given, and one just inside the true gap may be missed. The edges' error also passes into the formation energies of charged states, and of those with a shallow or localised carrier.", "The chemical potentials rest on energies at 0 K in r²SCAN, by our DFT code, of the elements, the host and any competing phases, each relaxed within its symmetry and searched for lower magnetic states in small cells. Those phases were picked from lists of known and predicted crystals by earlier calculations and learned potentials' estimates, so one may have been missed. Unmeasured cells that seem to be only the host with a little of the guest weren't counted.", "The potentials depend on a compound of which our lists have no measured structure. If it isn't really so stable, the defect would usually cost less."], "on HSE06": ["Our DFT code then relaxed the perfect cell and seven of the defect's structures in HSE06, on the same lattice. The perfect cell's atoms hardly moved. The valence-band top is the perfect cell's highest level, moved by HSE06's step from its k-point to the true top, and the gap of 6.5 eV is HSE06's by our DFT code.", "At each structure's end our DFT code searched for a lower electronic state, with the net spin free. The atoms were held in that search, so it can miss a state that is lower only once they have moved. For the states that count it found none more than 0.03 eV lower.", "With r²SCAN, VASP also relaxed the states that are stable or nearly so in a larger supercell, of 160 atoms whose images lie 12.6 Å apart, and corrected them likewise. That changed their energies by −0.27 eV at +3, −0.10 eV at +2, −0.02 eV at +1, −0.01 eV at 0, −0.02 eV at −1, −0.08 eV at −2 and −0.21 eV at −3. HSE06 wasn't run in that cell, and its energies at those charges are given the same changes. A still larger cell might move a level by up to as much again, either way. Any other charge takes the change of the nearest one that was repeated, or of that one's earlier structure where the larger cell chose another.", "As the Fermi level rises through the gap, the defect's charge goes from +3 to +1, then 0, then −1, then −2, then −3. (+3/+1) lies 2.56 eV above the valence-band top and 3.98 eV below the conduction-band bottom. It takes more than one electron at once (negative U), and there the charge +2 lies 0.44 eV higher. (+1/0) lies 5.33 eV above the valence-band top and 1.21 eV below the conduction-band bottom. (0/−1) lies 5.68 eV above the valence-band top and 0.86 eV below the conduction-band bottom. (−1/−2) lies 5.81 eV above the valence-band top and 0.72 eV below the conduction-band bottom. (−2/−3) lies 6.03 eV above the valence-band top and 0.51 eV below the conduction-band bottom.", "Counting from the valence-band top, the study from r²SCAN's energies, in the same gap, has (+3/+1) at 2.44 eV; (+1/0) at 5.37 eV; (0/−1) at 5.76 eV; (−1/−2) at 5.89 eV; (−2/−3) at 6.24 eV.", "At a charge of +3, it has 6 O at 1.85 Å, where Mg had 6 O at 2.10 Å. At a charge of +1, it has 6 O at 2.12 Å, where Mg had 6 O at 2.10 Å. At a charge of 0, with one unpaired electron and 51% of the atoms' spin on one As, it has 6 O at 2.14 to 2.42 Å, where Mg had 6 O at 2.10 Å. At a charge of −1, it has 3 O at 2.07 Å, where Mg had 6 O at 2.10 Å (of which 3 O are now 2.70 Å away), and lies 0.6 Å off the site. At a charge of −2, with one unpaired electron and 48% of the atoms' spin on one As, it has 3 O at 2.03 to 2.46 Å and 1 Mg at 2.42 Å, where Mg had 6 O at 2.10 Å (of which 3 O are now 2.62 to 2.90 Å away), and lies 0.8 Å off the site.", "The defect's own relaxation in HSE06 gained 0.01 eV at +3, 0.02 eV at +2, 0.00 eV at +1, 0.00 eV at 0, 0.01 eV at −1, 0.01 eV at −2 and 0.01 eV at −3.", "The following capture's numbers are only for information, and aren't settled, since one of its two states isn't counted as stable. At a charge of +3 the defect can capture an electron from the conduction-band bottom, which frees 3.53 eV. Of that relaxation, 0.49 eV is the correction for the cell's size, mostly for the ions' polarisation beyond it. The motion and its forces are only those within the cell. By the forces that set off that motion, the phonons' mean energy is 72 meV, and so the Huang–Rhys factor is 28. That makes the band 0.90 eV wide at half its height in the cold, and 0.95 eV at 300 K. The two states' parabolas cross 0.28 eV up, which is the classical barrier to capture without light. Any error in HSE06's gap passes into these energies. This capture is at the level (+3/+2), 3.01 eV above the valence-band top and 3.53 eV below the conduction-band bottom. That isn't among the levels above, since the state at a charge of +2 misses being stable by 0.44 eV where it comes nearest. In that state, with one unpaired electron and 87% of the atoms' spin on one As and six O, it has 6 O at 2.01 Å, where Mg had 6 O at 2.10 Å.", "The charges −1 and −2 are stable by 0.11 eV at most, which is within this method's error, so they may not all be stable. HSE06 often makes so wide a gap too narrow, by a few tenths of an eV or, in the widest, by over 2 eV, so levels may lie further from one edge or both than is given, and one just inside the true gap may be missed."], "on DD-RSH-CAM": ["Our DFT code then relaxed the perfect cell and seven of the defect's structures in DD-RSH-CAM, on the same lattice. The perfect cell's atoms hardly moved. The valence-band top is the perfect cell's highest level, moved by DD-RSH-CAM's step from its k-point to the true top, and the gap of 8.5 eV is DD-RSH-CAM's by our DFT code. DD-RSH-CAM's share of exact exchange falls from 100% at short range to 33% at long range, which is the inverse of the crystal's electronic permittivity, and is half way between at 0.3 Å.", "At each structure's end our DFT code searched for a lower electronic state, with the net spin free. The atoms were held in that search, so it can miss a state that is lower only once they have moved. For the states that count it found none more than 0.03 eV lower.", "With r²SCAN, VASP also relaxed the states that are stable or nearly so in a larger supercell, of 160 atoms whose images lie 12.6 Å apart, and corrected them likewise. That changed their energies by −0.27 eV at +3, −0.10 eV at +2, −0.02 eV at +1, −0.01 eV at 0, −0.02 eV at −1, −0.08 eV at −2 and −0.21 eV at −3. DD-RSH-CAM wasn't run in that cell, and its energies at those charges are given the same changes. A still larger cell might move a level by up to as much again, either way. Any other charge takes the change of the nearest one that was repeated, or of that one's earlier structure where the larger cell chose another.", "As the Fermi level rises through the gap, the defect's charge goes from +3 to +1, then 0, then −1, then −2, then −3. (+3/+1) lies 4.31 eV above the valence-band top and 4.21 eV below the conduction-band bottom. It takes more than one electron at once (negative U), and there the charge +2 lies 0.61 eV higher. (+1/0) lies 6.57 eV above the valence-band top and 1.95 eV below the conduction-band bottom. (0/−1) lies 6.90 eV above the valence-band top and 1.63 eV below the conduction-band bottom. (−1/−2) lies 6.99 eV above the valence-band top and 1.53 eV below the conduction-band bottom. (−2/−3) lies 7.14 eV above the valence-band top and 1.39 eV below the conduction-band bottom.", "Counting from the valence-band top, the study from r²SCAN's energies, in HSE06's gap of 6.5 eV, has (+3/+1) at 2.44 eV; (+1/0) at 5.37 eV; (0/−1) at 5.76 eV; (−1/−2) at 5.89 eV; (−2/−3) at 6.24 eV. That puts (+3/+1) 4.10 eV, (+1/0) 1.16 eV, (0/−1) 0.78 eV, (−1/−2) 0.64 eV and (−2/−3) 0.30 eV below HSE06's conduction-band bottom.", "At a charge of +3, it has 6 O at 1.84 Å, where Mg had 6 O at 2.10 Å. At a charge of +1, it has 6 O at 2.11 to 2.14 Å, where Mg had 6 O at 2.10 Å. At a charge of 0, with one unpaired electron and 53% of the atoms' spin on one As, it has 6 O at 2.14 to 2.44 Å, where Mg had 6 O at 2.10 Å. At a charge of −1, it has 3 O at 2.07 Å, where Mg had 6 O at 2.10 Å (of which 3 O are now 2.74 Å away), and lies 0.7 Å off the site. At a charge of −2, with one unpaired electron and 49% of the atoms' spin on one As, it has 2 O at 2.00 to 2.12 Å and 1 Mg at 2.41 Å, where Mg had 6 O at 2.10 Å (of which 4 O are now 2.48 to 2.96 Å away), and lies 0.8 Å off the site.", "The defect's own relaxation in DD-RSH-CAM gained 0.08 eV at +3, 0.07 eV at +2, 0.01 eV at +1, 0.02 eV at 0, 0.03 eV at −1, 0.05 eV at −2 and 0.05 eV at −3.", "At a charge of 0 the defect can capture a hole from the valence-band top, which frees 6.57 eV. The atoms then move, by 2.3 amu^½ Å in mass-weighted distance, and give 1.98 eV to phonons, so the emission peaks at 4.59 eV. Of that relaxation, 0.51 eV is the correction for the cell's size, mostly for the ions' polarisation beyond it. The motion and its forces are only those within the cell. By the forces that set off that motion, the phonons' mean energy is 67 meV, and so the Huang–Rhys factor is 30. That makes the band 0.86 eV wide at half its height in the cold, and 0.92 eV at 300 K. The two states' parabolas cross 2.7 eV up, which is the classical barrier to capture without light. Any error in DD-RSH-CAM's gap passes into these energies. Stiff modes rule the phonons' mean energy, so the Huang–Rhys factor is a lower bound. This hybrid's light, as it's calculated here, wasn't checked against measurement.", "The charges −1 and −2 are stable by 0.07 eV at most, which is within this method's error, so they may not all be stable. In our tests on oxides of Zn, Cd or main-group metals, DD-RSH-CAM's gap was usually wider than the measured one, in nine of them by 0.7 eV on average. So this gap may be too wide, and levels may lie nearer one edge or both than is given."]}, "run_times": ["HSE06 single point, with a search for lower states, in our DFT code (78 atoms): 170 s on 8 vCPUs (AMD EPYC).", "HSE06 relaxation, with a search for lower states, in our DFT code, 2 runs (78 atoms): 87 to 937 s each on 8 vCPUs (AMD EPYC, Intel Xeon).", "HSE06 band edges of the host in our DFT code (2 atoms): 5 s on 16 vCPUs (AMD EPYC).", "HSE06 relaxation, with a search for lower states, in our DFT code, 6 runs (78 atoms): 12 to 25 s each on one H200.", "DD-RSH-CAM single point, with a search for lower states, in our DFT code (78 atoms): 275 s on 8 vCPUs (AMD EPYC).", "DD-RSH-CAM relaxation, with a search for lower states, in our DFT code, 2 runs (78 atoms): 150 to 560 s each on 8 vCPUs (AMD EPYC).", "DD-RSH-CAM band edges of the host in our DFT code (2 atoms): 6 s on 16 vCPUs (AMD EPYC).", "DD-RSH-CAM relaxation, with a search for lower states, in our DFT code, 6 runs (78 atoms): 19 to 32 s each on one H200.", "HSE06 single point, with a search for lower states, in our DFT code (78 atoms): 12 s on one H200.", "DD-RSH-CAM single point, with a search for lower states, in our DFT code (78 atoms): 10 s on one H200.", "HSE06 single point of a reference in our DFT code, 2 runs (2 atoms): 24 to 57 s each on 8 vCPUs (AMD EPYC).", "r²SCAN single point, with a search for lower states, in our DFT code, 7 runs (78 atoms): 28 to 72 s each on 8 vCPUs (AMD EPYC, Intel Xeon).", "r²SCAN single point of a reference in our DFT code, 2 runs (2 atoms): 4 to 6 s each on 8 vCPUs (AMD EPYC).", "G₀W₀ of the host in our DFT code (2 atoms): 4 s on 32 vCPUs (AMD EPYC).", "G₀W₀ of a doped supercell in our DFT code, 4 runs (78 atoms): 159 to 214 s each on 16 vCPUs (AMD EPYC, Intel Xeon)."]}